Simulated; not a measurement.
{"formula": "ScAl7N8", "space_group": "Cm", "property": "pair of antisites", "of": {"defect": "Al and Sc on each other's sites", "charge": 0}, "method": {"name": "r²SCAN supercell, relaxed in a fixed cell", "program": "dft", "known_error": "It wasn't checked against measurement; in seven tests a larger cell changed it by up to 0.34 eV, and may change it by more where the two atoms aren't neighbours or leave their sites."}, "notes": ["Two nearby atoms of unlike elements, from among Al and Sc, were exchanged in a supercell of 96 atoms that repeats every 10.0 Å, and all atoms were relaxed in the fixed cell.", "Only the neutral defect was calculated, though in a crystal with a gap a charged one may cost less.", "An element's sites are numbered in the order in which the structure lists them.", "The remaining notes are on the crystal's structure and ground state.", "The gap in r²SCAN is typically 20 to 30% too narrow, by our tests."], "caution": "Some of these results are doubtful; see the notes after them.", "values": {"energy_to_exchange_two_nearby_atoms_eV": -0.65}, "structure": {"cell": {"a": 10.037, "b": 6.321, "c": 7.426, "beta": 132.42}, "sites": [["Sc", "2a", 0, 0, 0], ["Al", "2a", 0.0914, 0, 0.6677], ["Al", "2a", 0.5068, 0, 0.0055], ["Al", "2a", 0.5827, 0, 0.6645], ["Al", "4b", 0.2544, 0.253, 0.5017], ["Al", "4b", 0.3413, 0.2476, 0.1728], ["N", "2a", 0.2063, 0, 1.0004], ["N", "2a", 0.2828, 0, 0.6683], ["N", "2a", 0.7004, 0, 0.0034], ["N", "2a", 0.762, 0, 0.6476], ["N", "4b", 0.0329, 0.2643, 0.1804], ["N", "4b", 0.4455, 0.2523, 0.5033]], "relaxed_in": "r²SCAN", "starting_structure": "an ordered model of a disordered alloy, made by putting other elements into a structure from the Materials Project or the Crystallography Open Database and relaxing it with the learned potential PET-OMat"}, "ground_state": {"method": "r²SCAN", "program": "dft", "energy_above_hull_meV_per_atom": 84, "magnetic_order": "none"}, "notes_on_the_results": {"notes": ["The cheapest pair is Al2–Sc (3.16 Å), whose exchange takes −0.65 eV. Since that is below zero, the crystal is lower with some atoms exchanged than in this order.", "The mean distance to the atoms that were nearest to each site goes from 1.91 to 2.08 Å with Sc on Al2's site (4 N) and from 2.04 to 1.88 Å with Al on Sc's site (4 N).", "The crystal's gap in r²SCAN is 4.65 eV, and the swap leaves no level deep in it, and no free electrons or holes.", "A learned potential (PET-OMat) gave DFT its first guesses, and found no other low minimum by pushing the atoms around this pair, leaving aside any in which it goes back. Also relaxed: Al3–Sc (3.11 Å), 0.13 eV higher; Al1–Sc (3.16 Å), 0.13 eV higher; Al5–Sc (3.15 Å), 0.13 eV higher; Al5–Sc (3.08 Å), 0.15 eV higher; Al4–Sc (3.18 Å), 0.28 eV higher; Al4–Sc (3.15 Å), 0.29 eV higher."]}, "run_times": {"this_property": ["The learned potential PET-OMat, relaxations of a supercell with an antisite pair (96 atoms, 7 defect positions): 55 s on 16 vCPUs (AMD EPYC).", "r²SCAN relaxation in a fixed cell, 8 runs (96 atoms, 6 k-points): from 17 s (5 steps) to 23 s (4 steps) on 16 vCPUs (AMD EPYC), summing to 2.7 min.", "r²SCAN single point, 19 runs (96 atoms): from 22 s (6 k-points, spin-polarised) to 51 s (3×3×3 k-mesh) on 16 vCPUs (AMD EPYC), summing to 11 min.", "r²SCAN single point, 2 runs (16 atoms): 9 s (36 k-points) and 15 s (162 k-points) on 4 vCPUs (AMD EPYC).", "Together these used 3.9 vCPU-hours.", "Its runs, timed or not, include those on the perfect crystal."]}}